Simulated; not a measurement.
{"formula": "PbAc2CoO6", "space_group": "P2_1/c", "property": "magnetic ground state among collinear orders", "method": {"name": "r²SCAN+U (U = 2.3 eV on Co)", "program": "dft", "known_error": "On oxides and halides with a U in our tests, it told rightly whether a magnet has a net moment or is an antiferromagnet in 158 of 184, missed measured ordered moments by 0.3 μB on average, and gave an order to 10 of 11 that really have none."}, "notes": ["The moments are spins alone, and a site's is that within a sphere whose radius is about 0.4 of its atom's shortest bond.", "The values with spin–orbit coupling rest on a further run, with no atom moved and the spins started along c. All the others leave it out.", "In our tests on oxides, the gap in r²SCAN with a U missed measured ones by 0.5 eV on average, and was about as often too wide as too narrow."], "caution": "Some of these results are doubtful; see the notes after them.", "values": {"magnetic_order": "antiferromagnetic", "kind_of_order_is_decided_in_this_method": true, "net_moment_μB_per_formula_unit": 0.0, "site_moments_μB": {"Co": [2.59, -2.59]}, "with_spin_orbit": {"sizes_of_spin_moments_μB": {"Co": 2.59}}, "without_it_on_the_same_k_points": {"sizes_of_spin_moments_μB": {"Co": 2.59}}, "list_of_orders": [{"order": "the ground state's order (spins opposed in all of the Co–Co pairs at 5.84 Å, half at 5.88 Å and all at 5.97 Å)", "energy_meV_per_magnetic_atom": -16.7}, {"order": "spins opposed in none of the Co–Co pairs at 5.84 Å, all at 5.88 Å and none at 5.97 Å", "energy_meV_per_magnetic_atom": -15.3}, {"order": "spins opposed in none of the Co–Co pairs at 5.84 Å, half at 5.88 Å and all at 5.97 Å", "energy_meV_per_magnetic_atom": -11.1}, {"order": "spins opposed in all of the Co–Co pairs at 5.84 Å, half at 5.88 Å and none at 5.97 Å", "energy_meV_per_magnetic_atom": -10.5}, {"order": "parallel spins", "energy_meV_per_magnetic_atom": 0}]}, "structure": {"cell": {"a": 5.845, "b": 5.973, "c": 10.114, "beta": 125.1}, "sites": [["Pb", "2a", 0, 0, 0], ["Co", "2d", 0.5, 0, 0.5], ["Ac", "4e", 0.2613, 0.0471, 0.7502], ["O", "4e", 0.1649, 0.0278, 0.2546], ["O", "4e", 0.2566, 0.7039, 0.048], ["O", "4e", 0.3444, 0.2096, 0.0478]], "relaxed_in": "r²SCAN+U (U = 2.3 eV on Co)", "starting_structure": "a calculated one from the Alexandria database"}, "ground_state": {"method": "r²SCAN+U", "program": "dft", "energy_above_hull_meV_per_atom": 38}, "notes_on_the_results": {"notes": ["By their coarse meshes of k-points, the list's energies can be several meV off.", "Spins are opposed in all of the Co–Co pairs at 5.84 Å and in half at 5.88 Å. The spins form alternating (1 1 −1) layers, 4.2 Å apart.", "This is the lowest state found from nine collinear starts. The list's distances and energies, per Co, are from rougher runs with fewer k-points, on the structure relaxed from parallel spins. With the full k-points, and relaxed only where that promised a gain, this state lies 16.6 meV per Co below parallel spins. Relaxing this order promised next to no gain, so its structure is the one to which the parallel start relaxed. The list leaves out further states, from −7.1 up.", "The electrons with a U may settle in several states, and this is the lowest that a search found in this cell."]}}